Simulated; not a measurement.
{"formula": "RuOF3", "space_group": "P2_12_12_1", "property": "Mössbauer parameters", "of": {"nucleus": "99Ru"}, "method": {"name": "r²SCAN", "program": "dft", "known_error": "In our tests its isomer shifts missed 11 measured ones by 0.06 mm/s on average, of a range of 1.9."}, "notes": ["The parameters are for atoms at rest. Velocities are for the γ ray of 89.4 keV. The coupling is eQVzz, for the excited level's tabulated quadrupole moment Q of +231 mb (Stone, IAEA, INDC(NDS)-0833, 2021).", "The hyperfine field rests on the calculated magnetic order, leaves out its orbital and dipolar parts, which can be as large, and isn't given as a value. In our tests on two oxides, with parallel spins, it was 0.9 and 2.9 times the measured one.", "The isomer shift is against Ru metal, from the density at the nucleus by a straight line that is fitted to the measured shifts of 11 sites. Four of those are complex ions, which we calculated in salts of our own choice. We haven't compared this nucleus's calculated couplings with measured ones.", "The gradients are those of the magnetic state, whose order, uneven filling of the orbitals or slight distortion can give a site a gradient or an asymmetry that the structure's symmetry forbids.", "The gradient at Ru depends on how its open d shell is filled, which spin–orbit coupling, left out here, can change. In our tests on four salts of Fe with nearly degenerate d orbitals, the splittings were mostly 1.6 to 3 times too large.", "The remaining notes are on the crystal's structure and ground state.", "r²SCAN can choose the wrong magnetic order, or give one to a crystal that really has none."], "caution": "The crystal's structure or ground state is in some doubt; see the notes after the results.", "values": {"sites": {"Ru": {"isomer_shift_mm_per_s": 0.02, "quadrupole_coupling_mm_per_s": -0.75, "Vzz_1e21_V_per_m2": -9.63, "asymmetry": 0.79, "Vzz_axis": "along its bonds to F and O", "contact_hyperfine_field_T": null}}}, "structure": {"cell": {"a": 4.95, "b": 5.409, "c": 8.999}, "sites": [["Ru", "4a", 0.1444, 0.1319, 0.1419], ["O", "4a", 0.0161, 0.4042, 0.2432], ["F", "4a", 0.0351, 0.8699, 0.7439], ["F", "4a", 0.18, 0.6361, 0.4956], ["F", "4a", 0.2221, 0.1111, 0.5179]], "relaxed_in": "r²SCAN", "starting_structure": "a guess, made by putting other elements into another crystal's structure, and relaxing or resizing it with learned potentials"}, "ground_state": {"method": "r²SCAN", "program": "dft", "energy_above_hull_meV_per_atom": 0, "magnetic_order": "antiferromagnetic"}, "notes_on_the_results": {"notes": ["At Ru the calculation gives a contact hyperfine field of size 38.1 T.", "By Löwdin's projections, Ru's d orbitals hold 5.81 electrons, and dxy + dx²−y² − (dxz + dyz)/2 − dz² is 0.00, with z along the axis of Vzz. These counts move charge from anions to cations, so they compare only between sites with like neighbours, and to about 0.03 electron. A positive imbalance makes Vzz more positive, but uneven p orbitals, which aren't counted, often outweigh it.", "The remaining notes are on the crystal's structure and ground state.", "Without a U, the gap in r²SCAN of a compound with moments on an open d shell can be several times too narrow.", "The ground state leaves out spin–orbit coupling, which is strong on Ru, and can change or remove the moments, and with them the order and any gap."]}, "run_times": {"this_property": ["r²SCAN single point with electric field gradients (20 atoms, 150 k-points, spin-polarised): 55 s on 16 vCPUs (AMD EPYC).", "r²SCAN single point (20 atoms, 150 k-points, spin-polarised): 75 s on 16 vCPUs (AMD EPYC).", "Together these used 35 vCPU-minutes."]}}